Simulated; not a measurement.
{"formula": "MgGa2S4", "space_group": "C2/c", "property": "the electronic and static permittivities, Born charges and optical vibrations at Γ", "method": {"name": "the dielectric response, starting from the crystal as relaxed in r²SCAN+rVV10", "program": "our DFT code", "run_in": "r²SCAN+rVV10", "as_run": ["Our DFT code calculated the response to a field by perturbation theory in r²SCAN, and the vibrations at Γ from displacements in r²SCAN+rVV10, for the relaxed crystal."], "by_quantity": ["birefringence: r²SCAN, of the electrons alone, at long wavelengths; in size", "electronic permittivity: r²SCAN", "refractive index: r²SCAN, of the electrons alone, at long wavelengths"], "in_general": "Perturbation theory gives the electronic permittivity and, except in most magnets, the Born charges. Where it can't take the ground state's functional, another stands in. Harmonic vibrations give the ions' part. Against measurements, r²SCAN's electronic permittivity was typically 5% off (HSE06's 2%), at worst 31% high or 66% low, and the top frequency 3%. Across 120 crystals, r²SCAN's static permittivity was typically 4% off below 20, and 21% above. Our DFT code gives the electrons' response and force constants. A repeat uses VASP. Our own scripts take slopes where runs give only forces or Berry phases, impose symmetry and sum rules, find the modes, and apply Gonze and Lee's formulas."}, "notes": ["Our DFT code calculated the response to a field by perturbation theory in r²SCAN, and the vibrations at Γ from displacements in r²SCAN+rVV10, for the relaxed crystal."], "values": {"electronic_permittivity": "5.22 (in r²SCAN)", "static_permittivity": 9.3, "refractive_index": "2.285 (in r²SCAN)", "birefringence": "0.066 (in r²SCAN)", "lowest_optical_vibration_at_Γ_in_cm⁻¹": 58, "highest_vibration_at_Γ_without_the_longitudinal_shift_in_cm⁻¹": 453, "highest_vibration_at_Γ_with_the_longitudinal_shift_in_cm⁻¹": 453}, "structure": {"cell": {"a": 12.732, "b": 22.542, "c": 6.387, "beta": 108.67}, "sites": [["Mg", "4e", 0, 0.0436, 0.25], ["Mg", "4e", 0, 0.2177, 0.25], ["Mg", "4e", 0, 0.8701, 0.25], ["Ga", "8f", 0.1847, 0.2995, 0.8539], ["Ga", "8f", 0.208, 0.3751, 0.3811], ["Ga", "8f", 0.2116, 0.4598, 0.8818], ["S", "8f", 0.1077, 0.0441, 0.9812], ["S", "8f", 0.1089, 0.1316, 0.481], ["S", "8f", 0.1162, 0.3015, 0.4875], ["S", "8f", 0.1275, 0.2163, 0.9949], ["S", "8f", 0.1257, 0.3819, -0.0007], ["S", "8f", 0.1333, 0.4593, 0.4982]], "relaxed_in": "r²SCAN+rVV10", "starting_structure": "a calculated one from the Materials Project"}, "notes_on_the_results": {"notes": ["Electronic permittivity ε∞, with the ions held: 5.22 along b, and from 5.07 to 5.37 in the plane of a and c, with a mean of 5.22. Well below the gap and above the vibrations, the mean gives a refractive index of 2.285, and the birefringence is 0.066.", "Born charges in e, as means over directions, with their range over an element's sites: Mg +2.21 to +2.55, Ga +2.49 to +2.59, S −1.93 to −1.79.", "Static permittivity, with the ions free and the cell held: 9.49 along b, and from 8.87 to 9.53 in the plane of a and c, with a mean of 9.30. Of the 4.08 that the ions add to the mean, 0.33 comes from the vibration at 300 cm⁻¹ (kinetic energy 52% S, 26% Ga and 22% Mg). The lowest vibration that adds 0.1 or more is at 82 cm⁻¹ (69% S, 18% Ga and 13% Mg), and adds 0.18. The polar vibrations' mean frequency, weighted by what each adds and taken over inverse squares, is 171 cm⁻¹.", "Optical vibrations at Γ, without the longitudinal shift, run from 58 to 453 cm⁻¹, and number 123. The lowest one's kinetic energy is 71% Ga and 29% S, and the highest one's 76% S and 23% Ga. With the field that a long polar wave brings, the polar vibrations reach 447 cm⁻¹ at most, so the highest frequency is still the 453 of one that isn't polar."]}, "run_times": {"this_calculation": ["Our DFT code, r²SCAN+rVV10 finite-difference Γ-point phonons with their ground state (42 atoms, 20 k-points): 11 min on 16 vCPUs (AMD EPYC).", "Our DFT code, r²SCAN DFPT permittivity and Born charges with their ground state (42 atoms, 20 k-points, 20-point k-mesh for the density and further k-points of its own for the field's response): 1.9 min on 16 vCPUs (AMD EPYC).", "Together these used 3.5 vCPU-hours."]}}